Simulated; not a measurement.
{"material": "amorphous Ho₀.₇Si₀.₃O₁.₆₅ on 4H-SiC", "family": "amorphous insulators on GaN and silicon carbide", "design": {"channel": "4H-SiC", "host": "Ho", "guest": "Si", "share": 0.3, "nitrogen": 0}, "what": "one cell of amorphous Ho₀.₇Si₀.₃O₁.₆₅", "formula": "Ho28O66Si12", "method": "Quenched from the melt with the learned potential PET-MAD, which also gave the vibrations, and relaxed with its cell in r²SCAN (our DFT code). The gap with vibrations is from one snapshot, so its difference from the gap at rest is noisy. A gap is at Γ. It passes over one filled level for every 20 anions, and up to as many empty ones that are spread over fewer than ten atoms. The optical permittivity is from r²SCAN in VASP.", "check_against_measurements": {"summary": "Barriers for holes were compared with 18 photoemission values from three groups, mostly of simple oxides on GaN. A change of insulator within one group's values was 0.63 eV off, against 1.03 eV for predicting no change, but among the metal oxides alone it was hardly better than predicting no change. Barriers for electrons failed the same check (1.6 eV off, no better than no change), and oxynitrides, the interface's own dipole and the other properties are unchecked.", "properties": {"barrier for holes": {"bar": "missed, with an error in a change of 0.63 eV, where 0.5 was allowed and predicting no change gives 1.03", "least_change_taken_as_resolved": "0.65 eV"}}, "failed": {"barrier for electrons": "an error in a change of 1.63 eV, against a bar of 0.50 and 1.60 for predicting no change"}}, "known_limit": "Against 12 measured cases on GaN and SiC, ten of this method's conduction edges were within about 0.8 eV, as often high as low. MgO's was about 3 eV too low, and that of an oxide of Al and Ti 1.5 eV too high. So a change in the barrier for electrons between insulators was no better than predicting none. Where our DFT code holds a lanthanide's 4f shell in the core, it uses pslibrary's PAW files with an added f projector. That projector was set by agreement with VASP, so a repeat in VASP isn't wholly independent.", "caveats": ["The learned potential treated Ho as Y. DFT has Ho with its 4f shell in the core, so the edges leave out any 4f levels.", "By our own rule, a cell is partly crystallised if its cations' strongest Bragg peak is over half a perfect crystal's. Glassy ones have 0.15 to 0.4 of it, and some lie between.", "The hybrid's gaps of these glasses can miss those of real films by about 2 eV either way. Silica's is 9.9 eV against a measured 8.9 (Afanas'ev and Stesmans, 2000), and MgO's barriers on GaN are 2.3 eV for holes and 0.1 for electrons, against a measured 1.2 and 2.8 (Supardan and colleagues, 2019)."], "quench_ps": 13.8, "partly_crystallised": false, "density_g_cm3": 6.902, "optical_permittivity_zz": 3.347, "gap_ev": {"r2scan": 4.439, "hse06": 5.476, "dielectric_dependent_pbe0": 6.67, "dielectric_dependent_pbe0_with_vibrations": 6.275}, "cations": {"Ho": {"anions_around": 6.607, "median_bond_angstrom": 2.281}, "Si": {"anions_around": 4.0, "median_bond_angstrom": 1.629}}, "largest_force_left_ev_angstrom": 0.048, "structure_from_learned_potential": {"lattice_angstrom": [[11.379, 0.0, 0.0], [0.0, 11.379, 0.0], [0.0, 0.0, 11.379]], "sites_fractional": [["Ho", 0.97, 0.5007, 0.0794], ["O", 0.1058, 0.5288, 0.4071], ["O", 0.4266, 0.264, 0.0841], ["Ho", 0.0781, 0.1888, 0.5689], ["Si", 0.0166, 0.8231, 0.8089], ["O", 0.7236, 0.3656, 0.2904], ["O", 0.7153, 0.6375, 0.7188], ["Si", 0.7862, 0.4046, 0.5782], ["O", 0.9441, 0.7028, 0.8324], ["O", 0.4231, 0.0053, 0.4031], ["O", 0.3178, 0.557, 0.5279], ["O", 0.9241, 0.3371, 0.1787], ["O", 0.268, 0.3583, 0.855], ["O", 0.5983, 0.2383, 0.5042], ["Si", 0.7164, 0.9483, 0.6272], ["Ho", 0.2506, 0.4248, 0.6765], ["Si", 0.3853, 0.6861, 0.5135], ["O", 0.0505, 0.4255, 0.9271], ["Ho", 0.1378, 0.663, 0.5644], ["Ho", 0.553, 0.5429, 0.7012], ["O", 0.6998, 0.9153, 0.2584], ["Ho", 0.3457, 0.6554, 0.176], ["Ho", 0.7593, 0.7744, 0.8341], ["Si", 0.5974, 0.7149, 0.0502], ["O", 0.6039, 0.4531, 0.8823], ["O", 0.983, 0.0494, 0.0453], ["O", 0.2504, 0.2832, 0.5482], ["Ho", 0.9398, 0.4285, 0.3743], ["O", 0.1312, 0.8576, 0.8822], ["O", 0.2971, 0.7779, 0.5802], ["O", 0.3179, 0.7055, 0.9891], ["O", 0.4082, 0.4501, 0.2618], ["Ho", 0.4922, 0.0027, 0.832], ["Ho", 0.454, 0.3326, 0.8853], ["O", 0.1234, 0.0088, 0.2432], ["Si", 0.6962, 0.4784, 0.9864], ["O", 0.6635, 0.4705, 0.5358], ["O", 0.7568, 0.0557, 0.9494], ["O", 0.3765, 0.8476, 0.8136], ["Ho", 0.117, 0.2304, 0.8706], ["Ho", 0.8026, 0.7499, 0.2321], ["O", 0.353, 0.0856, 0.2091], ["Ho", 0.1158, 0.9002, 0.0812], ["Ho", 0.216, 0.5387, 0.9327], ["Ho", 0.7567, 0.6733, 0.5245], ["Si", 0.4418, 0.1187, 0.3189], ["O", 0.2666, 0.1167, 0.9846], ["Ho", 0.0673, 0.686, 0.2764], ["O", 0.6478, 0.949, 0.5029], ["O", 0.5417, 0.7247, 0.916], ["Si", 0.7834, 0.3046, 0.1776], ["Ho", 0.2426, 0.922, 0.3647], ["Ho", 0.6643, 0.0323, 0.1214], ["O", 0.0666, 0.2779, 0.3783], ["Ho", 0.5572, 0.8385, 0.3631], ["O", 0.387, 0.7283, 0.3743], ["O", 0.6469, 0.9228, 0.7499], ["O", 0.0558, 0.8266, 0.6696], ["O", 0.7756, 0.0792, 0.6317], ["O", 0.37, 0.4762, 0.0418], ["O", 0.5118, 0.7565, 0.1538], ["O", 0.3878, 0.0528, 0.6878], ["O", 0.6386, 0.5777, 0.0752], ["O", 0.2277, 0.3334, 0.184], ["O", 0.7151, 0.7936, 0.0367], ["O", 0.9169, 0.0689, 0.4094], ["O", 0.576, 0.1317, 0.2747], ["O", 0.1158, 0.7923, 0.4268], ["O", 0.5575, 0.1867, 0.815], ["Ho", 0.9734, 0.9047, 0.4973], ["O", 0.4453, 0.3744, 0.6886], ["O", 0.1317, 0.5702, 0.735], ["Si", 0.3985, 0.723, 0.8742], ["Si", 0.3542, 0.3792, 0.1446], ["O", 0.3839, 0.6021, 0.7977], ["O", 0.884, 0.5136, 0.5591], ["O", 0.8934, 0.7552, 0.4056], ["O", 0.9743, 0.7936, 0.1466], ["O", 0.8234, 0.524, 0.9452], ["O", 0.5187, 0.6836, 0.5626], ["O", 0.0637, 0.3374, 0.6994], ["O", 0.1347, 0.1036, 0.7363], ["O", 0.1504, 0.0106, 0.5165], ["O", 0.7172, 0.3517, 0.058], ["Ho", 0.7443, 0.1937, 0.7827], ["Ho", 0.5636, 0.382, 0.3847], ["O", 0.9051, 0.571, 0.2454], ["O", 0.914, 0.9247, 0.8494], ["O", 0.787, 0.3708, 0.7161], ["O", 0.8366, 0.3008, 0.4951], ["Ho", 0.2302, 0.9425, 0.6957], ["O", 0.4023, 0.2432, 0.3786], ["Ho", 0.9532, 0.4911, 0.7737], ["Ho", 0.9982, 0.1414, 0.2481], ["Si", 0.8993, 0.0478, 0.9311], ["Ho", 0.2338, 0.3745, 0.3745], ["O", 0.1432, 0.5779, 0.1158], ["O", 0.2246, 0.7955, 0.208], ["O", 0.8144, 0.8439, 0.6239], ["O", 0.6664, 0.6873, 0.3597], ["Ho", 0.7311, 0.1253, 0.4239], ["O", 0.7906, 0.1634, 0.1971], ["O", 0.9237, 0.1681, 0.8577], ["Si", 0.3747, 0.1241, 0.0729], ["Ho", 0.4304, 0.2031, 0.588], ["O", 0.4881, 0.0473, 0.028]]}, "structure_after_r2scan": {"lattice_angstrom": [[11.6, 0.192, -0.144], [0.192, 10.999, -0.331], [-0.144, -0.331, 11.35]], "sites_fractional": [["Ho", 0.9601, 0.4714, 0.0712], ["O", 0.1024, 0.5197, 0.4123], ["O", 0.4499, 0.2797, 0.0934], ["Ho", 0.078, 0.1829, 0.5545], ["Si", 0.0209, 0.8033, 0.8114], ["O", 0.7086, 0.3821, 0.2812], ["O", 0.7033, 0.6437, 0.7275], ["Si", 0.7801, 0.3963, 0.573], ["O", 0.9284, 0.6963, 0.8034], ["O", 0.3986, 0.0169, 0.3979], ["O", 0.3219, 0.5562, 0.5147], ["O", 0.9167, 0.3195, 0.1871], ["O", 0.2612, 0.3761, 0.8457], ["O", 0.5952, 0.2359, 0.4835], ["Si", 0.7118, 0.9608, 0.6381], ["Ho", 0.2519, 0.4244, 0.6693], ["Si", 0.3924, 0.6864, 0.507], ["O", 0.0436, 0.4334, 0.9095], ["Ho", 0.1491, 0.6618, 0.5613], ["Ho", 0.5492, 0.5418, 0.7077], ["O", 0.7273, 0.9216, 0.2825], ["Ho", 0.372, 0.6617, 0.1794], ["Ho", 0.7602, 0.7882, 0.8351], ["Si", 0.5994, 0.7306, 0.0502], ["O", 0.6018, 0.4467, 0.8822], ["O", 0.9914, 0.0404, 0.0612], ["O", 0.252, 0.2724, 0.5361], ["Ho", 0.9375, 0.4261, 0.3772], ["O", 0.1179, 0.7817, 0.9112], ["O", 0.2993, 0.7856, 0.5668], ["O", 0.3259, 0.7199, 0.001], ["O", 0.4073, 0.4702, 0.2619], ["Ho", 0.4854, 0.0152, 0.8286], ["Ho", 0.4418, 0.3338, 0.8808], ["O", 0.1367, 0.0034, 0.2501], ["Si", 0.6949, 0.48, 0.9855], ["O", 0.6568, 0.468, 0.5411], ["O", 0.7736, 0.0542, 0.9573], ["O", 0.3616, 0.8611, 0.8217], ["Ho", 0.1169, 0.2486, 0.8522], ["Ho", 0.8036, 0.7381, 0.2541], ["O", 0.3542, 0.0913, 0.1791], ["Ho", 0.1081, 0.8723, 0.098], ["Ho", 0.1982, 0.5655, 0.93], ["Ho", 0.7408, 0.6745, 0.5353], ["Si", 0.4309, 0.1134, 0.3022], ["O", 0.3356, 0.1482, 0.9376], ["Ho", 0.0677, 0.6647, 0.274], ["O", 0.6398, 0.9588, 0.5135], ["O", 0.5367, 0.7416, 0.9197], ["Si", 0.7763, 0.3021, 0.1809], ["Ho", 0.2391, 0.9034, 0.3755], ["Ho", 0.6806, 0.0078, 0.121], ["O", 0.0669, 0.2708, 0.3726], ["Ho", 0.5604, 0.8645, 0.3558], ["O", 0.4035, 0.7365, 0.3735], ["O", 0.6418, 0.9301, 0.7545], ["O", 0.0699, 0.8259, 0.6805], ["O", 0.7694, 0.0929, 0.6501], ["O", 0.3576, 0.4872, 0.0421], ["O", 0.5219, 0.7838, 0.1586], ["O", 0.3881, 0.0582, 0.6753], ["O", 0.6349, 0.5877, 0.0752], ["O", 0.2359, 0.3381, 0.1758], ["O", 0.7159, 0.8063, 0.0406], ["O", 0.9234, 0.0617, 0.4236], ["O", 0.5645, 0.0799, 0.2743], ["O", 0.1045, 0.7836, 0.4285], ["O", 0.564, 0.191, 0.8202], ["Ho", 0.9683, 0.8944, 0.5116], ["O", 0.4403, 0.3692, 0.6844], ["O", 0.1286, 0.5733, 0.7262], ["Si", 0.3943, 0.7353, 0.8813], ["Si", 0.3571, 0.3906, 0.1442], ["O", 0.3821, 0.6103, 0.798], ["O", 0.8716, 0.5093, 0.5574], ["O", 0.8844, 0.7374, 0.4274], ["O", 0.9677, 0.8007, 0.1807], ["O", 0.8177, 0.5266, 0.9477], ["O", 0.5169, 0.6758, 0.5704], ["O", 0.0673, 0.3378, 0.6859], ["O", 0.1243, 0.1013, 0.73], ["O", 0.1489, 0.0008, 0.5185], ["O", 0.7274, 0.3493, 0.0515], ["Ho", 0.7453, 0.2076, 0.8097], ["Ho", 0.5581, 0.3914, 0.3831], ["O", 0.9074, 0.5594, 0.241], ["O", 0.9354, 0.9228, 0.8573], ["O", 0.7923, 0.3646, 0.71], ["O", 0.8294, 0.2936, 0.478], ["Ho", 0.2365, 0.9511, 0.6851], ["O", 0.406, 0.2516, 0.3583], ["Ho", 0.9505, 0.4954, 0.7576], ["Ho", 0.9923, 0.1215, 0.2572], ["Si", 0.9133, 0.0507, 0.9425], ["Ho", 0.2302, 0.3656, 0.3682], ["O", 0.1121, 0.5761, 0.0988], ["O", 0.221, 0.7678, 0.2196], ["O", 0.81, 0.8506, 0.6333], ["O", 0.658, 0.6972, 0.3662], ["Ho", 0.7312, 0.1125, 0.4169], ["O", 0.7754, 0.159, 0.2102], ["O", 0.9341, 0.1779, 0.8818], ["Si", 0.4084, 0.1361, 0.0592], ["Ho", 0.4328, 0.1966, 0.5666], ["O", 0.5182, 0.0463, 0.0264]]}, "run_times": ["r²SCAN and HSE06 on the channel's crystal in our DFT code (8 atoms): 8 s on 16 vCPUs (Intel Xeon).", "melt, quench and vibrations of the glass with PET-MAD, 6 runs (106 atoms): 1,112 to 1,254 s each on 4 vCPUs (Intel Xeon).", "r²SCAN relaxation of the glass in our DFT code, 6 runs (106 atoms): 149 to 570 s each on 16 vCPUs (Intel Xeon).", "levels of the glass in our DFT code, once with HSE06 and twice with dielectric-dependent PBE0, 6 runs (106 atoms): 219 to 555 s each on 16 vCPUs (AMD EPYC, Intel Xeon).", "melt and quench of the insulator on the channel with PET-MAD, 10 runs (278 atoms): 592 to 1,473 s each on 16 vCPUs (AMD EPYC, Intel Xeon).", "r²SCAN relaxation of the stack in our DFT code, 10 runs (374 atoms): 213 to 825 s each on 16 vCPUs (AMD EPYC, Intel Xeon)."]}